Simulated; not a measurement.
{"material": "amorphous B₂O₃ on Ga₂AsP", "family": "amorphous insulators on silicon, germanium and other cubic channels", "design": {"channel": "Ga2AsP", "host": "B", "guest": null, "share": 0.3, "nitrogen": 0}, "what": "one periodic stack of amorphous B₂O₃ and Ga₂AsP(001), with two interfaces", "formula": "Ga48As20B64O108P20", "method": "A stack is periodic, with two abrupt interfaces on Ga₂AsP(001), and has no native oxide, interlayer, hydrogen or fixed charge. Both of the channel's faces end in Ga. The insulator has just enough extra anions to take the electrons of the faces' cut bonds. The channel is an unstrained, ordered cell of eight atoms, and not a random alloy. The insulator was melted and quenched between the faces by the learned potential PET-MAD, with every mass set to 25 u, under restraints that keep the channel whole, its back bonds free of anions, the anions apart and the film unpolarised. Then r²SCAN relaxed it for up to about eight steps at one k-point, with the channel's inner planes held, and lined up the two sides by the potentials at their atoms. The insulator's edges are medians over 6 cells of the glass alone, which PET-MAD quenched and r²SCAN relaxed. They are from PBE0 with 1/ε∞ of exact exchange, in one snapshot of PET-MAD's zero-point and 300 K vibrations. The channel's edges are HSE06's at r²SCAN's lattice, with the valence edge raised as spin–orbit coupling raises r²SCAN's. The code is our DFT code, but for the channel's lattice and spin–orbit shift and the glass's ε∞, which are VASP's.", "check_against_measurements": {"summary": "This method failed its check, against internal photoemission from one group on 12 channels and photoemission from seven groups on silicon. Between channels, a change in the insulator's conduction edge over the channel's valence edge was 0.68 eV off (root mean square), where 0.5 was allowed and predicting no change gives 0.70. A change of insulator was 0.69 eV off for electrons, against 0.64, and 0.87 for holes, against 0.92. Without silica, both were about twice as far off as predicting no change. Against internal photoemission, the conduction edges of insulators other than silica lay 0.5 eV too low on silicon, on average, and 0.5 eV too high on germanium. Barriers for holes were 0.7 eV too high on average, and Al₂O₃'s and HfO₂'s on silicon 0.9 to 2.3 eV too high. Nine of the alloy channels weren't compared, SiGe among them. The channel's gap, which the barrier for electrons subtracts, is unchecked, as are the density, the permittivity and the bonds.", "properties": {}}, "caveats": ["The potential feels no long-range field, and it sets where the ions near the interface end up, and so the interface's dipole. Melting eight pairs again in r²SCAN moved their mean barriers by up to 0.7 eV, and the standard errors leave that out.", "A stack has a gap if r²SCAN gives it over 0.3 eV at its one k-point. The others are averaged in, and the mean is unsound if they are the majority.", "By our own rule, a cell is partly crystallised if its cations' strongest Bragg peak is over half a perfect crystal's. Glassy ones have 0.15 to 0.4 of it, and some lie between.", "The hybrid's gaps of these glasses can miss those of real films by about 2 eV either way. Silica's is 9.9 eV against a measured 8.9 (Afanas'ev and Stesmans, 2000)."], "this_stack": {"electron_barrier_ev": 3.771, "hole_barrier_ev": 4.797, "r2scan_gap_at_one_k_point_ev": 2.148}, "mean_of_all_stacks": {"electron_barrier_ev": 4.107, "hole_barrier_ev": 4.462, "percent_with_a_gap": 100.0}, "partly_crystallised": false, "strongest_bragg_peak_of_the_cations": 0.132, "mean_atom_of_the_channel_faces": {"bonds_to_insulator_anions": 2.0, "bonds_to_insulator_cations": 0.062, "bonds_along_the_face": 0.0, "share_with_under_four_bonds": 0.0}, "largest_force_left_ev_angstrom": 0.066, "quench_ps": 14.1, "structure_from_learned_potential": {"lattice_angstrom": [[11.115, 0.0, 0.0], [0.0, 11.115, 0.0], [0.0, 0.0, 36.671]], "sites_fractional": [["Ga", 0.0528, 0.0181, 0.3825], ["Ga", 0.2302, 0.2529, 0.3747], ["Ga", 0.0092, 0.5119, 0.3707], ["Ga", 0.2432, 0.7442, 0.3748], ["Ga", 0.5238, 0.0203, 0.3809], ["Ga", 0.7505, 0.2405, 0.3751], ["Ga", 0.4695, 0.4594, 0.3818], ["Ga", 0.7586, 0.7727, 0.3802], ["P", 0.1209, 0.3774, 0.3352], ["As", 0.379, 0.1291, 0.3422], ["P", 0.1305, 0.878, 0.3396], ["As", 0.3827, 0.6179, 0.3424], ["P", 0.6203, 0.3699, 0.3431], ["As", 0.8878, 0.1144, 0.3429], ["P", 0.6293, 0.8838, 0.3425], ["As", 0.8653, 0.6315, 0.3401], ["Ga", 0.0002, 0.2456, 0.3022], ["Ga", 0.2517, 0.0037, 0.3032], ["Ga", 0.0038, 0.752, 0.3031], ["Ga", 0.25, 0.5031, 0.302], ["Ga", 0.5033, 0.2487, 0.3028], ["Ga", 0.7503, 0.0027, 0.3036], ["Ga", 0.5078, 0.7512, 0.3048], ["Ga", 0.741, 0.4992, 0.3037], ["P", 0.125, 0.125, 0.2652], ["As", 0.375, 0.375, 0.2652], ["P", 0.125, 0.625, 0.2652], ["As", 0.375, 0.875, 0.2652], ["P", 0.625, 0.125, 0.2652], ["As", 0.875, 0.375, 0.2652], ["P", 0.625, 0.625, 0.2652], ["As", 0.875, 0.875, 0.2652], ["Ga", 0.0044, 0.0, 0.2273], ["Ga", 0.2456, 0.25, 0.2273], ["Ga", 0.0044, 0.5, 0.2273], ["Ga", 0.2456, 0.75, 0.2273], ["Ga", 0.5044, 0.0, 0.2273], ["Ga", 0.7456, 0.25, 0.2273], ["Ga", 0.5044, 0.5, 0.2273], ["Ga", 0.7456, 0.75, 0.2273], ["P", 0.125, 0.375, 0.1894], ["As", 0.375, 0.125, 0.1894], ["P", 0.125, 0.875, 0.1894], ["As", 0.375, 0.625, 0.1894], ["P", 0.625, 0.375, 0.1894], ["As", 0.875, 0.125, 0.1894], ["P", 0.625, 0.875, 0.1894], ["As", 0.875, 0.625, 0.1894], ["Ga", 0.0044, 0.25, 0.1516], ["Ga", 0.2456, 0.0, 0.1516], ["Ga", 0.0044, 0.75, 0.1516], ["Ga", 0.2456, 0.5, 0.1516], ["Ga", 0.5044, 0.25, 0.1516], ["Ga", 0.7456, 0.0, 0.1516], ["Ga", 0.5044, 0.75, 0.1516], ["Ga", 0.7456, 0.5, 0.1516], ["P", 0.125, 0.125, 0.1137], ["As", 0.375, 0.375, 0.1137], ["P", 0.125, 0.625, 0.1137], ["As", 0.375, 0.875, 0.1137], ["P", 0.625, 0.125, 0.1137], ["As", 0.875, 0.375, 0.1137], ["P", 0.625, 0.625, 0.1137], ["As", 0.875, 0.875, 0.1137], ["Ga", 0.0012, 0.0062, 0.076], ["Ga", 0.2565, 0.2442, 0.0733], ["Ga", 0.0093, 0.4937, 0.0765], ["Ga", 0.2481, 0.7489, 0.0766], ["Ga", 0.5099, 0.9978, 0.074], ["Ga", 0.7484, 0.2473, 0.0748], ["Ga", 0.5002, 0.5006, 0.0755], ["Ga", 0.7487, 0.7463, 0.0782], ["P", 0.1297, 0.3756, 0.0373], ["As", 0.3864, 0.1165, 0.0329], ["P", 0.1307, 0.8815, 0.0423], ["As", 0.3739, 0.6293, 0.0355], ["P", 0.6233, 0.3758, 0.0398], ["As", 0.8828, 0.1311, 0.0342], ["P", 0.6423, 0.8685, 0.0388], ["As", 0.8751, 0.6203, 0.0409], ["Ga", 0.0381, 0.2358, 0.9964], ["Ga", 0.2336, 0.0031, 0.9977], ["Ga", 0.0064, 0.7559, 0.0107], ["Ga", 0.2255, 0.518, 0.9996], ["Ga", 0.5119, 0.2574, 0.9975], ["Ga", 0.7802, 0.9738, 0.0], ["Ga", 0.5203, 0.7499, 0.0016], ["Ga", 0.7339, 0.5106, 0.0043], ["O", 0.3995, 0.3702, 0.981], ["O", 0.2493, 0.545, 0.4328], ["B", 0.7105, 0.5954, 0.4306], ["O", 0.4536, 0.079, 0.8281], ["O", 0.0992, 0.5745, 0.9188], ["O", 0.4935, 0.8161, 0.6718], ["B", 0.9524, 0.8444, 0.433], ["O", 0.3108, 0.1921, 0.6861], ["B", 0.1569, 0.9188, 0.4574], ["O", 0.1502, 0.8627, 0.4903], ["O", 0.7497, 0.9378, 0.4995], ["B", 0.3155, 0.4363, 0.4331], ["B", 0.0022, 0.117, 0.5129], ["O", 0.6487, 0.1672, 0.8314], ["O", 0.4726, 0.6174, 0.9363], ["B", 0.5923, 0.41, 0.6636], ["B", 0.4939, 0.4697, 0.4715], ["O", 0.0588, 0.328, 0.6694], ["O", 0.533, 0.5626, 0.5808], ["O", 0.2501, 0.8975, 0.9602], ["O", 0.772, 0.1572, 0.9219], ["O", 0.9783, 0.9683, 0.9269], ["B", 0.4621, 0.3308, 0.8855], ["O", 0.4597, 0.5564, 0.8169], ["B", 0.6858, 0.1382, 0.9486], ["B", 0.0801, 0.3981, 0.6382], ["B", 0.8064, 0.3986, 0.4328], ["B", 0.8414, 0.5417, 0.478], ["B", 0.8191, 0.1569, 0.6838], ["B", 0.5324, 0.5914, 0.7419], ["O", 0.2399, 0.0127, 0.5285], ["B", 0.1397, 0.5533, 0.4178], ["B", 0.7374, 0.8208, 0.5918], ["O", 0.733, 0.4837, 0.4151], ["O", 0.6333, 0.8044, 0.7206], ["O", 0.02, 0.1425, 0.5488], ["B", 0.3454, 0.1094, 0.6611], ["B", 0.4078, 0.672, 0.9085], ["B", 0.032, 0.3069, 0.9193], ["O", 0.3683, 0.4005, 0.5399], ["B", 0.893, 0.0901, 0.7704], ["B", 0.9688, 0.9974, 0.6811], ["B", 0.4479, 0.4697, 0.7905], ["O", 0.3644, 0.2574, 0.7451], ["O", 0.2514, 0.0149, 0.838], ["O", 0.4954, 0.2206, 0.8738], ["B", 0.7761, 0.9158, 0.7807], ["O", 0.4938, 0.4328, 0.8679], ["O", 0.1765, 0.4666, 0.6303], ["O", 0.4709, 0.4948, 0.7551], ["O", 0.0595, 0.9167, 0.4318], ["O", 0.8933, 0.0946, 0.4979], ["O", 0.2898, 0.1848, 0.8025], ["O", 0.1846, 0.1536, 0.7375], ["B", 0.3845, 0.5163, 0.5288], ["B", 0.4547, 0.5387, 0.8536], ["O", 0.7436, 0.6105, 0.4664], ["B", 0.3407, 0.2575, 0.4714], ["O", 0.2676, 0.2637, 0.5782], ["B", 0.8318, 0.2542, 0.909], ["O", 0.6849, 0.0268, 0.9643], ["B", 0.0763, 0.6609, 0.9441], ["O", 0.4537, 0.4794, 0.435], ["O", 0.3269, 0.3743, 0.3969], ["O", 0.3041, 0.1835, 0.4983], ["O", 0.1009, 0.1183, 0.4905], ["O", 0.8292, 0.2958, 0.4152], ["O", 0.0203, 0.327, 0.9556], ["O", 0.0652, 0.0231, 0.7026], ["O", 0.8158, 0.1566, 0.7918], ["O", 0.1063, 0.6454, 0.9807], ["B", 0.2267, 0.8947, 0.5194], ["O", 0.6231, 0.6231, 0.9804], ["O", 0.1379, 0.1445, 0.398], ["B", 0.5393, 0.7567, 0.701], ["B", 0.9665, 0.8653, 0.9457], ["B", 0.6909, 0.119, 0.4369], ["B", 0.3524, 0.2672, 0.7819], ["O", 0.6639, 0.4188, 0.6953], ["O", 0.7786, 0.0397, 0.4451], ["O", 0.7299, 0.2054, 0.7046], ["O", 0.2814, 0.3578, 0.4615], ["O", 0.4886, 0.6495, 0.7116], ["B", 0.2636, 0.7346, 0.6398], ["O", 0.9574, 0.9927, 0.5894], ["O", 0.327, 0.8147, 0.4103], ["O", 0.3896, 0.3362, 0.916], ["O", 0.8689, 0.784, 0.5265], ["O", 0.8787, 0.9676, 0.7677], ["B", 0.2867, 0.1968, 0.7224], ["O", 0.7543, 0.7979, 0.774], ["O", 0.1463, 0.6867, 0.6401], ["B", 0.3537, 0.3515, 0.5742], ["O", 0.857, 0.0442, 0.69], ["B", 0.4013, 0.8908, 0.6631], ["O", 0.4446, 0.543, 0.4967], ["B", 0.3485, 0.8366, 0.9493], ["O", 0.9843, 0.1448, 0.7525], ["O", 0.1288, 0.1184, 0.604], ["O", 0.4028, 0.36, 0.8008], ["O", 0.8655, 0.2236, 0.6549], ["O", 0.1179, 0.6467, 0.3923], ["O", 0.9246, 0.6025, 0.4981], ["O", 0.9787, 0.3695, 0.6175], ["B", 0.1656, 0.0108, 0.8631], ["B", 0.0758, 0.1052, 0.7305], ["O", 0.8268, 0.8446, 0.6164], ["O", 0.6585, 0.7278, 0.5974], ["O", 0.06, 0.9401, 0.864], ["O", 0.4572, 0.979, 0.4235], ["O", 0.646, 0.1276, 0.401], ["O", 0.3277, 0.609, 0.546], ["O", 0.7972, 0.4404, 0.9648], ["B", 0.3322, 0.0953, 0.8237], ["O", 0.6319, 0.6335, 0.7597], ["B", 0.3505, 0.9213, 0.4263], ["B", 0.5029, 0.4831, 0.6076], ["B", 0.5338, 0.1567, 0.8438], ["O", 0.7787, 0.3651, 0.9048], ["O", 0.8551, 0.4265, 0.4663], ["B", 0.2412, 0.173, 0.6023], ["O", 0.9075, 0.8609, 0.9794], ["O", 0.4496, 0.2274, 0.4553], ["O", 0.5591, 0.4969, 0.6408], ["B", 0.5874, 0.5889, 0.9451], ["B", 0.7469, 0.4432, 0.9314], ["O", 0.8886, 0.85, 0.402], ["O", 0.7249, 0.8902, 0.561], ["B", 0.3544, 0.3836, 0.9475], ["O", 0.1247, 0.3707, 0.902], ["O", 0.5824, 0.2843, 0.6609], ["O", 0.4095, 0.6326, 0.8737], ["O", 0.6563, 0.196, 0.4636], ["B", 0.5566, 0.6845, 0.5809], ["O", 0.2506, 0.463, 0.9484], ["O", 0.4066, 0.0086, 0.6724], ["B", 0.9219, 0.9236, 0.6186], ["O", 0.6092, 0.2276, 0.9588], ["O", 0.3279, 0.1303, 0.625], ["O", 0.0153, 0.7599, 0.933], ["O", 0.9843, 0.931, 0.6507], ["B", 0.662, 0.2942, 0.6901], ["O", 0.4561, 0.8435, 0.967], ["B", 0.783, 0.8731, 0.5294], ["O", 0.0485, 0.4715, 0.4178], ["B", 0.211, 0.5816, 0.633], ["B", 0.7187, 0.1018, 0.8079], ["O", 0.6964, 0.982, 0.8013], ["O", 0.6635, 0.6847, 0.4106], ["O", 0.928, 0.7833, 0.4636], ["O", 0.6596, 0.5279, 0.9222], ["B", 0.5582, 0.2676, 0.4662], ["O", 0.3352, 0.7651, 0.918], ["O", 0.1353, 0.1182, 0.9826], ["O", 0.9513, 0.2418, 0.8993], ["B", 0.0552, 0.991, 0.8987], ["B", 0.908, 0.7257, 0.4961], ["B", 0.2142, 0.1081, 0.5057], ["O", 0.4253, 0.3888, 0.6025], ["O", 0.4746, 0.7583, 0.5636], ["B", 0.8092, 0.0256, 0.4817], ["B", 0.0367, 0.0852, 0.5814], ["O", 0.5741, 0.3814, 0.4803], ["O", 0.2607, 0.9749, 0.4475], ["O", 0.3281, 0.6285, 0.631], ["B", 0.1559, 0.4671, 0.9221], ["O", 0.1557, 0.0662, 0.8976], ["B", 0.6746, 0.7453, 0.7513], ["B", 0.9566, 0.2985, 0.6485], ["O", 0.2988, 0.8473, 0.6463], ["O", 0.2842, 0.8125, 0.5398], ["B", 0.3645, 0.7259, 0.5491]]}, "structure_after_r2scan": {"lattice_angstrom": [[11.115, 0.0, 0.0], [0.0, 11.115, 0.0], [0.0, 0.0, 36.671]], "sites_fractional": [["Ga", 0.0287, 0.0111, 0.3769], ["Ga", 0.2212, 0.2405, 0.3761], ["Ga", 0.0091, 0.5097, 0.3711], ["Ga", 0.2383, 0.7474, 0.3749], ["Ga", 0.5197, 0.0182, 0.3811], ["Ga", 0.7427, 0.2487, 0.3751], ["Ga", 0.4591, 0.4549, 0.3818], ["Ga", 0.7788, 0.7923, 0.3817], ["P", 0.1201, 0.374, 0.3362], ["As", 0.3756, 0.1259, 0.3427], ["P", 0.1265, 0.8755, 0.3377], ["As", 0.3783, 0.6176, 0.3433], ["P", 0.6137, 0.374, 0.3427], ["As", 0.8776, 0.1224, 0.3414], ["P", 0.6331, 0.8853, 0.3437], ["As", 0.8674, 0.6355, 0.3419], ["Ga", 0.0003, 0.2465, 0.3016], ["Ga", 0.2501, 0.0022, 0.303], ["Ga", 0.0035, 0.7492, 0.3023], ["Ga", 0.2485, 0.5013, 0.3025], ["Ga", 0.5008, 0.2467, 0.303], ["Ga", 0.7471, 0.0027, 0.3028], ["Ga", 0.5085, 0.7496, 0.3058], ["Ga", 0.7406, 0.5018, 0.3045], ["P", 0.125, 0.125, 0.2652], ["As", 0.375, 0.375, 0.2652], ["P", 0.125, 0.625, 0.2652], ["As", 0.375, 0.875, 0.2652], ["P", 0.625, 0.125, 0.2652], ["As", 0.875, 0.375, 0.2652], ["P", 0.625, 0.625, 0.2652], ["As", 0.875, 0.875, 0.2652], ["Ga", 0.0044, 0.0, 0.2273], ["Ga", 0.2456, 0.25, 0.2273], ["Ga", 0.0044, 0.5, 0.2273], ["Ga", 0.2456, 0.75, 0.2273], ["Ga", 0.5044, 0.0, 0.2273], ["Ga", 0.7456, 0.25, 0.2273], ["Ga", 0.5044, 0.5, 0.2273], ["Ga", 0.7456, 0.75, 0.2273], ["P", 0.125, 0.375, 0.1894], ["As", 0.375, 0.125, 0.1894], ["P", 0.125, 0.875, 0.1894], ["As", 0.375, 0.625, 0.1894], ["P", 0.625, 0.375, 0.1894], ["As", 0.875, 0.125, 0.1894], ["P", 0.625, 0.875, 0.1894], ["As", 0.875, 0.625, 0.1894], ["Ga", 0.0044, 0.25, 0.1516], ["Ga", 0.2456, 0.0, 0.1516], ["Ga", 0.0044, 0.75, 0.1516], ["Ga", 0.2456, 0.5, 0.1516], ["Ga", 0.5044, 0.25, 0.1516], ["Ga", 0.7456, 0.0, 0.1516], ["Ga", 0.5044, 0.75, 0.1516], ["Ga", 0.7456, 0.5, 0.1516], ["P", 0.125, 0.125, 0.1137], ["As", 0.375, 0.375, 0.1137], ["P", 0.125, 0.625, 0.1137], ["As", 0.375, 0.875, 0.1137], ["P", 0.625, 0.125, 0.1137], ["As", 0.875, 0.375, 0.1137], ["P", 0.625, 0.625, 0.1137], ["As", 0.875, 0.875, 0.1137], ["Ga", 0.0007, 0.0071, 0.0762], ["Ga", 0.2533, 0.2451, 0.0735], ["Ga", 0.0056, 0.4966, 0.0765], ["Ga", 0.2459, 0.7508, 0.0768], ["Ga", 0.5088, 0.9983, 0.0742], ["Ga", 0.7471, 0.2481, 0.0749], ["Ga", 0.4993, 0.5026, 0.0759], ["Ga", 0.747, 0.7459, 0.0778], ["P", 0.1232, 0.375, 0.038], ["As", 0.3828, 0.1167, 0.0336], ["P", 0.1293, 0.8836, 0.0417], ["As", 0.3698, 0.6296, 0.0362], ["P", 0.6213, 0.3772, 0.0399], ["As", 0.8796, 0.1297, 0.0345], ["P", 0.6363, 0.8661, 0.0385], ["As", 0.8697, 0.6191, 0.0393], ["Ga", 0.0311, 0.2365, 0.9966], ["Ga", 0.2305, 0.0076, 0.9973], ["Ga", 0.0017, 0.758, 0.0111], ["Ga", 0.2206, 0.5178, 0.0017], ["Ga", 0.5026, 0.2619, 0.9993], ["Ga", 0.7734, 0.9738, 0.0011], ["Ga", 0.5112, 0.7494, 0.001], ["Ga", 0.7268, 0.5101, 0.0023], ["O", 0.3853, 0.3745, 0.9841], ["O", 0.2481, 0.534, 0.435], ["B", 0.7221, 0.6158, 0.4337], ["O", 0.4543, 0.1088, 0.8255], ["O", 0.0865, 0.574, 0.9206], ["O", 0.4459, 0.8691, 0.6833], ["B", 0.9792, 0.8455, 0.4347], ["O", 0.2213, 0.2111, 0.6761], ["B", 0.1797, 0.883, 0.4651], ["O", 0.1438, 0.8612, 0.5001], ["O", 0.75, 0.9526, 0.5044], ["B", 0.3135, 0.4238, 0.4345], ["B", 0.989, 0.0997, 0.5021], ["O", 0.6491, 0.1272, 0.8491], ["O", 0.4423, 0.609, 0.9404], ["B", 0.4932, 0.4002, 0.6688], ["B", 0.4899, 0.4681, 0.4728], ["O", 0.9716, 0.3547, 0.6737], ["O", 0.4828, 0.5569, 0.5884], ["O", 0.2426, 0.908, 0.958], ["O", 0.7711, 0.1539, 0.929], ["O", 0.9884, 0.9757, 0.9296], ["B", 0.4308, 0.3093, 0.8897], ["O", 0.3794, 0.5376, 0.8194], ["B", 0.6747, 0.142, 0.9528], ["B", 0.9967, 0.4231, 0.6425], ["B", 0.8081, 0.4138, 0.4316], ["B", 0.8446, 0.5463, 0.4793], ["B", 0.7473, 0.1627, 0.6832], ["B", 0.4495, 0.615, 0.7458], ["O", 0.2136, 0.0248, 0.5364], ["B", 0.1408, 0.5469, 0.4188], ["B", 0.7056, 0.8026, 0.5914], ["O", 0.7425, 0.5082, 0.4152], ["O", 0.58, 0.817, 0.7295], ["O", 0.9538, 0.1085, 0.5373], ["B", 0.2728, 0.1315, 0.6527], ["B", 0.3756, 0.6559, 0.9119], ["B", 0.0152, 0.3066, 0.9192], ["O", 0.3232, 0.4185, 0.5381], ["B", 0.8592, 0.0649, 0.7763], ["B", 0.9177, 0.0167, 0.6798], ["B", 0.3718, 0.4672, 0.7889], ["O", 0.3148, 0.265, 0.7324], ["O", 0.2564, 0.043, 0.8403], ["O", 0.4858, 0.203, 0.8829], ["B", 0.7437, 0.8892, 0.7873], ["O", 0.4352, 0.3995, 0.8647], ["O", 0.0905, 0.4946, 0.6346], ["O", 0.3799, 0.5199, 0.7554], ["O", 0.0993, 0.8753, 0.4362], ["O", 0.9119, 0.0616, 0.4754], ["O", 0.2946, 0.1458, 0.7856], ["O", 0.1198, 0.1928, 0.7333], ["B", 0.3572, 0.5297, 0.526], ["B", 0.3926, 0.5102, 0.8555], ["O", 0.7431, 0.6152, 0.4708], ["B", 0.3455, 0.2478, 0.4749], ["O", 0.199, 0.2824, 0.5702], ["B", 0.8159, 0.2498, 0.9106], ["O", 0.6644, 0.0334, 0.9699], ["B", 0.0713, 0.6631, 0.9454], ["O", 0.4509, 0.4682, 0.4362], ["O", 0.3218, 0.3642, 0.3981], ["O", 0.3079, 0.1716, 0.5015], ["O", 0.1021, 0.1295, 0.4908], ["O", 0.8283, 0.3134, 0.4122], ["O", 0.0027, 0.3236, 0.9557], ["O", 0.0149, 0.0422, 0.7009], ["O", 0.7966, 0.1244, 0.8032], ["O", 0.1037, 0.6485, 0.9819], ["B", 0.2048, 0.9038, 0.5307], ["O", 0.6071, 0.6172, 0.9795], ["O", 0.1288, 0.1231, 0.396], ["B", 0.4783, 0.7909, 0.7098], ["B", 0.9683, 0.8705, 0.947], ["B", 0.676, 0.1182, 0.4358], ["B", 0.3199, 0.2541, 0.7697], ["O", 0.5619, 0.3984, 0.701], ["O", 0.7368, 0.0167, 0.4435], ["O", 0.6447, 0.1897, 0.7018], ["O", 0.2819, 0.3427, 0.4627], ["O", 0.4117, 0.69, 0.718], ["B", 0.2019, 0.747, 0.6537], ["O", 0.8973, 0.9946, 0.5864], ["O", 0.3445, 0.8359, 0.4001], ["O", 0.3664, 0.3182, 0.9212], ["O", 0.8726, 0.7888, 0.5255], ["O", 0.8375, 0.9448, 0.7697], ["B", 0.2191, 0.2195, 0.7132], ["O", 0.7101, 0.7748, 0.7787], ["O", 0.0924, 0.6947, 0.6645], ["B", 0.2881, 0.3689, 0.5705], ["O", 0.8057, 0.0596, 0.6898], ["B", 0.3446, 0.9206, 0.6695], ["O", 0.4345, 0.5415, 0.497], ["B", 0.3361, 0.8367, 0.9488], ["O", 0.9415, 0.1288, 0.7575], ["O", 0.0576, 0.138, 0.5943], ["O", 0.3488, 0.347, 0.7924], ["O", 0.7857, 0.2426, 0.6564], ["O", 0.1213, 0.6429, 0.394], ["O", 0.9339, 0.6087, 0.4964], ["O", 0.901, 0.3891, 0.62], ["B", 0.1762, 0.0254, 0.8665], ["B", 0.0233, 0.1191, 0.7302], ["O", 0.7857, 0.8423, 0.6173], ["O", 0.6283, 0.7109, 0.6006], ["O", 0.0938, 0.9303, 0.8708], ["O", 0.462, 0.9873, 0.4261], ["O", 0.6354, 0.1377, 0.4001], ["O", 0.3038, 0.6309, 0.5395], ["O", 0.7834, 0.445, 0.9611], ["B", 0.3343, 0.1026, 0.8182], ["O", 0.5556, 0.6371, 0.7638], ["B", 0.3663, 0.912, 0.4281], ["B", 0.424, 0.4858, 0.6127], ["B", 0.5289, 0.1466, 0.8526], ["O", 0.7483, 0.351, 0.9042], ["O", 0.8551, 0.4325, 0.466], ["B", 0.171, 0.1895, 0.5934], ["O", 0.9036, 0.8656, 0.9796], ["O", 0.4588, 0.2227, 0.4617], ["O", 0.4571, 0.4939, 0.6491], ["B", 0.5564, 0.5722, 0.9473], ["B", 0.7158, 0.4286, 0.9309], ["O", 0.921, 0.8796, 0.4026], ["O", 0.7, 0.852, 0.5576], ["B", 0.3344, 0.3773, 0.9511], ["O", 0.1087, 0.3713, 0.9026], ["O", 0.4929, 0.2767, 0.6602], ["O", 0.362, 0.6001, 0.8793], ["O", 0.6673, 0.2068, 0.4615], ["B", 0.5193, 0.6758, 0.5873], ["O", 0.2326, 0.457, 0.9506], ["O", 0.3441, 0.0411, 0.666], ["B", 0.8712, 0.9313, 0.6174], ["O", 0.5989, 0.2352, 0.96], ["O", 0.2557, 0.144, 0.6163], ["O", 0.015, 0.7648, 0.9342], ["O", 0.9334, 0.9534, 0.6488], ["B", 0.5704, 0.2778, 0.6902], ["O", 0.4438, 0.8411, 0.9665], ["B", 0.7775, 0.8676, 0.5295], ["O", 0.0487, 0.4666, 0.418], ["B", 0.1373, 0.6017, 0.643], ["B", 0.708, 0.0665, 0.8222], ["O", 0.6814, 0.9485, 0.8144], ["O", 0.6906, 0.7171, 0.4163], ["O", 0.9197, 0.7899, 0.4618], ["O", 0.6112, 0.4949, 0.9245], ["B", 0.5669, 0.2723, 0.4687], ["O", 0.316, 0.7597, 0.9189], ["O", 0.1414, 0.1309, 0.983], ["O", 0.9332, 0.2469, 0.8984], ["B", 0.0695, 0.9962, 0.9025], ["B", 0.9117, 0.7315, 0.4949], ["B", 0.206, 0.1125, 0.5096], ["O", 0.3397, 0.4023, 0.603], ["O", 0.4412, 0.7575, 0.5728], ["B", 0.8009, 0.0094, 0.4759], ["B", 0.9736, 0.0825, 0.5731], ["O", 0.5764, 0.3872, 0.4826], ["O", 0.2955, 0.9146, 0.4594], ["O", 0.2468, 0.6526, 0.6314], ["B", 0.1397, 0.465, 0.9239], ["O", 0.1495, 0.0926, 0.898], ["B", 0.6166, 0.742, 0.7574], ["B", 0.8756, 0.3194, 0.651], ["O", 0.2427, 0.8562, 0.6611], ["O", 0.2523, 0.8297, 0.5561], ["B", 0.3327, 0.7363, 0.5558]]}, "definitions": "The barrier for holes is the channel's valence edge less the insulator's, and that for electrons is the insulator's conduction edge less the channel's. By our own rule, the glass's valence edge passes over one filled level for every 20 anions, which in oxides usually puts it 0.2 to 0.7 eV under the highest, and with nitrogen can put it further. Its conduction edge passes over up to as many empty levels that are spread over fewer than ten atoms.", "run_times": ["r²SCAN and HSE06 on the channel's crystal in our DFT code (8 atoms): 49 s on 16 vCPUs (AMD EPYC).", "melt, quench and vibrations of the glass with PET-MAD, 6 runs (130 atoms): 1,594 to 1,760 s each on 4 vCPUs (Intel Xeon).", "r²SCAN relaxation of the glass in our DFT code, 6 runs (130 atoms): 505 to 1,236 s each on 16 vCPUs (AMD EPYC, Intel Xeon).", "levels of the glass in our DFT code, once with HSE06 and twice with dielectric-dependent PBE0, 6 runs (130 atoms): 222 to 370 s each on 16 vCPUs (AMD EPYC, Intel Xeon).", "melt and quench of the insulator on the channel with PET-MAD, 10 runs (260 atoms): 599 to 1,691 s each on 16 vCPUs (AMD EPYC, Intel Xeon).", "r²SCAN relaxation of the stack in our DFT code, 10 runs (260 atoms): 242 to 587 s each on 16 vCPUs (AMD EPYC, Intel Xeon)."]}